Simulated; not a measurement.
{"formula": "NbMn4Ni15", "space_group": "P4/mmm", "property": "relaxed structure and formation energy", "method": {"name": "r²SCAN", "program": "dft", "known_error": "On magnetic metals in our tests, it missed measured formation enthalpies by 0.08 eV per atom and volumes by 2% on average. Its competing phases and elements may have used any of our builds. Put on one zero, their energies agreed within 0.13 meV per atom in nine of ten, but about one magnetic run in fifty ended in another state."}, "notes": ["A learned potential took the relaxation's first steps, and DFT finished it. No distortion of lower symmetry was looked for, except any that an order of spins or orbitals brings, so the crystal may be unstable against one.", "The hull is built from a list of measured and predicted phases of these elements, in the same method. Most of those were relaxed by a learned potential and then loosely by DFT, which in a few left the potential's cell as it was.", "In our tests the cohesive energies of 22 transition metals missed by 0.4 eV per atom on average, and a compound carries its elements' errors in proportion.", "The states at the Fermi level are averaged over about 0.1 eV.", "A label such as Mn1 counts that element's sites, in the structure's order.", "The formation energy is relative to bcc Nb, antiferromagnetic δ-Mn (lower in r²SCAN than its usual form) and ferromagnetic fcc Ni.", "Our list of phases has no other structure of this formula, so none was compared.", "r²SCAN can give a metal moments that are too large, or that the real one lacks, and can choose the wrong order."], "caution": "Some of these results are doubtful; see the notes after them.", "values": {"formation_energy_eV_per_atom": -0.21, "energy_above_hull_meV_per_atom": 9, "cohesive_energy_eV_per_atom": 4.67, "band_gap_eV": 0.0, "states_at_fermi_level_per_eV_per_atom": 0.47, "unenhanced_sommerfeld_coefficient_mJ_per_K2_per_mol_of_atoms": 1.11, "density_g_per_cm3": 8.71, "volume_Å3_per_atom": 11.37, "magnetic_order": "ferromagnetic", "kind_of_order_is_decided_in_this_method": false, "net_moment_μB_per_formula_unit": 21.96, "dimensions_of_bonding": 3, "is_polar": false, "nearest_neighbours_Å": {"Mn–Ni": 2.49, "Ni–Ni": 2.5, "Nb–Ni": 2.53}, "neighbours": {"Nb": "12 Ni (4 at 2.53 and 8 at 2.56 Å) [cuboctahedron]", "Mn1 and Mn2": "12 Ni at 2.49 to 2.55 Å [cuboctahedron]", "Ni1": "4 Nb at 2.53 Å and 8 Ni at 2.56 Å [cuboctahedron]", "Ni2, Ni3 and Ni4": "4 Mn at 2.50 to 2.53 Å and 8 Ni at 2.50 to 2.53 Å [cuboctahedron]", "Ni5": "8 Ni (2 at 2.51, 4 at 2.53 and 2 at 2.56 Å), 2 Mn at 2.55 Å and 2 Nb at 2.56 Å [cuboctahedron]", "Ni6": "4 Mn (2 at 2.49 and 2 at 2.51 Å) and 8 Ni (2 at 2.50 and 6 at 2.53 Å) [cuboctahedron]"}, "shortest_distances_of_other_pairs_Å": {"Mn–Mn": 3.49, "Nb–Nb": 3.58, "Nb–Mn": 3.65}, "lowest_mixture_of_other_formulas": [{"formula": "MnNi3", "space_group": "Pm-3m", "share_of_atoms": 0.8, "formation_energy_eV_per_atom": -0.203, "structure_is_from": "the Materials Project"}, {"formula": "NbNi3", "space_group": "Pmmn", "share_of_atoms": 0.2, "formation_energy_eV_per_atom": -0.281, "structure_is_from": "the Materials Project"}], "energy_above_that_mixture_meV_per_atom": 9}, "structure": {"cell": {"a": 3.576, "c": 17.782}, "sites": [["Nb", "1a", 0, 0, 0], ["Mn", "2g", 0, 0, 0.205], ["Mn", "2g", 0, 0, 0.4014], ["Ni", "1c", 0.5, 0.5, 0], ["Ni", "2e", 0, 0.5, 0.5], ["Ni", "2h", 0.5, 0.5, 0.2018], ["Ni", "2h", 0.5, 0.5, 0.4009], ["Ni", "4i", 0, 0.5, 0.1027], ["Ni", "4i", 0, 0.5, 0.3023]], "relaxed_in": "r²SCAN", "before_relaxation": {"source": "a calculated one from the Alexandria database", "space_group": "P4/mmm", "cell": {"a": 3.597, "c": 17.914}, "sites": [["Nb", "1a", 0, 0, 0], ["Mn", "2g", 0, 0, 0.2047], ["Mn", "2g", 0, 0, 0.4016], ["Ni", "1c", 0.5, 0.5, 0], ["Ni", "2e", 0, 0.5, 0.5], ["Ni", "2h", 0.5, 0.5, 0.2041], ["Ni", "2h", 0.5, 0.5, 0.4015], ["Ni", "4i", 0, 0.5, 0.1035], ["Ni", "4i", 0, 0.5, 0.3035]]}}, "notes_on_the_results": {"notes": ["The relaxed crystal is itself among the listed phases, one from Alexandria.", "The magnetic order is undecided, since the lowest states are too close to rank with confidence."]}, "run_times": {"relaxation_and_ground_state": ["The learned potential PET-OMat, first guess at the structure, which DFT may not use (20 atoms): 10 s on 4 vCPUs (AMD EPYC).", "r²SCAN single point (20 atoms, 50 k-points, spin-polarised): 43 s on 4 vCPUs (Intel Xeon).", "r²SCAN single point, 31 runs (spin-polarised): from 15 s (20 atoms, 256 k-points, light settings) to 4.9 min (80 atoms, 64 k-points, light settings) on 16 vCPUs, summing to 53 min.", "r²SCAN relaxation (20 atoms, 256 k-points, spin-polarised, 4 steps): 45 s on 16 vCPUs (Intel Xeon).", "r²SCAN single point with band energies (20 atoms, 968 k-points, bands at 124 k-points, spin-polarised): 1.7 min on 16 vCPUs (Intel Xeon).", "Together these used 15 vCPU-hours."]}}